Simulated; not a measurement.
{"formula": "C13H14N2O4", "space_group": "P2_1", "property": "Bader charges", "method": {"name": "r²SCAN+rVV10, with Bader's analysis of the density", "program": "our DFT code", "known_error": "In our tests on over 100 crystals, our DFT code's and VASP's mean charges of an element differed by 0.01 e in the median, and by about 0.3 e at most, in perchlorates, where our DFT code's match a calculation with all the electrons."}, "notes": ["Sites are numbered by element in the order of the structure's list, and are given only where an element's atoms differ by 0.05 e or more.", "A Bader charge is not an oxidation state: in a salt it's usually smaller, and in an alloy it also counts how the atoms share the space.", "Our own script averages the atoms' charges, and gives any maximum of the density on a bond between two like atoms of a non-metal or metalloid to those atoms.", "The remaining notes are on the crystal's structure and ground state.", "In a crystal of molecules, the gap in r²SCAN+rVV10 was typically 35 to 45% narrower than by G₀W₀ in our tests."], "values": {"mean_charges_e": {"C": 0.44, "H": 0.13, "O": -1.23, "N": -1.3}, "charges_of_unlike_sites_e": {"C1": 0.01, "C2": 0.55, "C3": 0.36, "C4": 0.02, "C5": 0.38, "C6": -0.01, "C7": 1.52, "C8": 0.54, "C9": -0.03, "C10": 0.38, "C11": 0.0, "C12": 0.43, "C13": 1.51, "H1": 0.04, "H2": 0.06, "H3": 0.07, "H4": 0.04, "H5": 0.05, "H6": 0.66, "H7": 0.05, "H8": 0.07, "H9": 0.06, "H10": 0.07, "H11": 0.48, "H12": 0.07, "H13": 0.05, "H14": 0.08, "O1": -1.16, "O2": -1.25, "O3": -1.23, "O4": -1.26, "N1": -1.28, "N2": -1.33}, "mean_basin_volumes_Å3": {"C": 8.5, "H": 5.7, "O": 16.2, "N": 12.4}}, "structure": {"cell": {"a": 6.314, "b": 9.141, "c": 10.135, "beta": 103.3}, "sites": [["C", "2a", 0.0026, 0, 0.0506], ["C", "2a", 0.0229, 0.856, 0.6695], ["C", "2a", 0.0362, 0.8684, 0.1467], ["C", "2a", 0.0794, 0.1172, 0.6995], ["C", "2a", 0.1415, 0.6405, 0.3559], ["C", "2a", 0.1587, 0.9741, 0.7142], ["C", "2a", 0.1915, 0.8958, 0.2838], ["C", "2a", 0.1983, 0.3815, 0.3896], ["C", "2a", 0.2285, 0.4776, 0.0355], ["C", "2a", 0.2309, 0.2448, 0.7347], ["C", "2a", 0.2795, 0.5226, 0.4014], ["C", "2a", 0.3041, 0.6815, 0.7403], ["C", "2a", 0.3409, 0.3873, 0.9464], ["H", "2a", 0.0124, 0.0996, 0.1113], ["H", "2a", 0.1059, 0.7755, 0.1021], ["H", "2a", 0.1276, 1.004, -0.0073], ["H", "2a", 0.2293, 0.4152, 0.128], ["H", "2a", 0.2176, 0.314, 0.6447], ["H", "2a", 0.2771, 0.1756, 0.3916], ["H", "2a", 0.3185, 0.5788, 0.0654], ["H", "2a", 0.3288, 0.9562, 0.7613], ["H", "2a", 0.3241, 0.5647, 0.7286], ["H", "2a", 0.3388, 0.7123, 0.8474], ["H", "2a", 0.3623, 0.7968, 0.451], ["H", "2a", 0.3997, 0.2088, 0.7664], ["H", "2a", 0.4155, 0.7388, 0.6903], ["H", "2a", 0.4509, 0.5399, 0.4461], ["O", "2a", 0.0832, 0.7137, 0.6756], ["O", "2a", 0.2894, 0.0125, 0.3113], ["O", "2a", 0.3343, 0.2684, 0.4354], ["O", "2a", 0.4632, 0.8647, 0.0379], ["N", "2a", 0.185, 0.333, 0.8434], ["N", "2a", 0.2308, 0.7827, 0.3723]], "relaxed_in": "r²SCAN+rVV10", "starting_structure": "a measured one from the Crystallography Open Database"}, "ground_state": {"method": "r²SCAN+rVV10", "program": "our DFT code", "energy_above_hull_meV_per_atom": 193, "magnetic_order": "none"}, "run_times": {"this_property": ["Our DFT code, r²SCAN+rVV10 single point with Bader charges (66 atoms, 72 k-points): 64 s on 16 vCPUs (AMD EPYC)."]}}